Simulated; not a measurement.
{"formula": "SrPb3S4", "space_group": "Cmmm", "property": "spin–orbit splittings at the band edges", "method": {"name": "r²SCAN with spin–orbit coupling", "program": "dft", "known_error": "In our tests on 11 semiconductors with no atom heavier than tellurium, r²SCAN's split-off energies were typically 5% under the measured ones (in Carrier and Wei, arXiv:cond-mat/0403409), while its gaps are usually too narrow, and its spin splittings have had only one test against measurement (Sakano et al., arXiv:1205.3005)."}, "notes": ["The bands, and so the gap, were made self-consistent with spin–orbit coupling, with no atom moved.", "The crystal has an inversion, which with time reversal keeps every level twofold, so no band's spins are split.", "Coordinates of k are in the reciprocal axes of the conventional cell.", "The remaining notes are on the crystal's structure and ground state.", "The ground state's two gaps alone don't show whether spin–orbit coupling has inverted the bands.", "Without spin–orbit coupling, the gap in r²SCAN+rVV10 of a compound of Pb, Bi or Po can be far wider than the real one, as it is in PbTe and Bi₂Te₃.", "With spin–orbit coupling a gap in r²SCAN+rVV10 is usually too narrow, unless the bands are inverted, so it needn't be nearer the real one than the gap without."], "caution": "Some of these results are doubtful; see the notes after them.", "values": {"r²SCAN_gap_without_the_coupling_eV": 1.01, "r²SCAN_gap_with_the_coupling_eV": 0.33, "valence_top_at": "Γ", "conduction_bottom_at": "zone-boundary point k = (0, 1, 0.5)", "valence_spin_splitting_meV": 0, "valence_spin_splitting_coefficient_α_eV_Å": 0, "conduction_spin_splitting_meV": 0, "conduction_spin_splitting_coefficient_α_eV_Å": 0}, "structure": {"cell": {"a": 8.443, "b": 11.929, "c": 4.216}, "sites": [["Sr", "2a", 0, 0, 0], ["Pb", "2b", 0.5, 0, 0], ["Pb", "4f", 0.25, 0.25, 0.5], ["S", "4h", 0.2486, 0, 0.5], ["S", "4i", 0, 0.2493, 0]], "relaxed_in": "r²SCAN+rVV10", "starting_structure": "a calculated one from the Alexandria database"}, "ground_state": {"method": "r²SCAN+rVV10", "program": "dft", "energy_above_hull_meV_per_atom": 10, "magnetic_order": "none"}, "notes_on_the_results": {"notes": ["In so narrow a gap the coupling may have inverted the bands, which this calculation doesn't check.", "Without the coupling, the conduction edge at the zone-boundary point k = (0, 1, 0.5) has three levels within 1.29 eV. With it, the second pair of levels there lies 1.11 eV higher than the first, and the third 2.08 eV higher. The closest fit to one threefold level has a split-off energy of 1.33 eV. That doesn't count as a value, since levels so far apart may be unrelated, and fit by chance.", "Without the coupling, the valence edge isn't a threefold level that lies clear of the other bands, so it gets no split-off energy."]}, "run_times": {"this_property": ["r²SCAN single point, 2 runs (8 atoms): 3 s (54 k-points) and 13 s (225 k-points) on 4 vCPUs.", "r²SCAN single point with band energies, 2 runs (8 atoms, 54 k-points): 4 s (bands at 8 k-points) and 16 s (bands at 76 k-points) on 4 vCPUs.", "r²SCAN+SOC single point with band energies (8 atoms, 54 k-points, with a search for the band edges over many further k-points): 8 s on 16 vCPUs (AMD EPYC).", "Together these used 4.5 vCPU-minutes."]}}